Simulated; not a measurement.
{"formula": "Fe4Al3", "space_group": "I4/mmm", "property": "optical response and colour of a metal", "method": {"name": "r²SCAN", "program": "dft", "known_error": "In our tests on 21 metals, its reflectance near 633 nm missed the measured one by 4 percentage points in the median, but by 19 to 28 in copper, TiN and AuAl₂, and in an earlier test by 38 in VN."}, "notes": ["The spectrum is that of independent particles, without local fields or spin–orbit coupling. The free electrons' damping isn't calculated, but taken as 0.1 eV. The transitions between bands are smeared by 0.1 eV, and their lifetimes, which would smooth peaks and dips, are left out.", "A reflectance is a flat surface's at normal incidence, and the colour is that of its mirror reflection in daylight. They and ε are means over polarisations. The film is free-standing and has that mean ε, and the sunlight is AM1.5G. The sphere is far smaller than the wavelength, and a value for a range is a mean over photon energy.", "These are the figures of the magnetic order that is given, and can change much with that order. The plasma energy and colour can be far off if the moments are false.", "The lowest plasmon is taken as the first energy at which ε₁ rises through zero with an ε₂ under 2, or under 5 if that zero is sharp. The strongest peak of energy loss can lie far higher. Over 8 eV ε₁ often grazes zero, so the plasmon can be many eV wide, and another zero could have counted. Its energy hasn't been tested against measurement.", "The remaining notes are on the crystal's structure and ground state.", "r²SCAN puts the magnetic metals Cr, Fe and Co too low in energy beside many of their compounds, so one that has been made can seem unstable, most of all where that element is among its competing phases.", "r²SCAN can give a metal moments that are too large, or that the real one lacks, and can choose the wrong order."], "structure": {"cell": {"a": 3.05, "c": 19.151}, "sites": [["Fe", "4e", 0, 0, 0.1385], ["Fe", "4e", 0, 0, 0.4268], ["Al", "2a", 0, 0, 0], ["Al", "4e", 0, 0, 0.2931]], "relaxed_in": "r²SCAN", "starting_structure": "a calculated one from the Alexandria database"}, "values": {"unscreened_plasma_energy_of_free_electrons_eV": 3.24, "least_unscreened_plasma_energy_over_polarisations_eV": 2.11, "polarisation_of_plasmon_and_onset": "across c", "lowest_plasmon_eV": 18.5, "interband_onset_eV": null, "reflectance_percent": {"450 nm": 54, "550 nm": 50, "633 nm": 57, "650 nm": 60}, "permittivity_at_633_nm": {"ε1": -4.3, "ε2": 18}, "interband_ε2": {"0.5 eV": 71, "0.75 eV": 59, "1 eV": 46, "1.25 eV": 36, "1.5 eV": 32, "2 eV": 18, "3 eV": 15, "5 eV": 8.4}, "plasmonic_quality_−ε1/ε2_at_633_nm": 0.23, "colour_CIELAB": {"L*": 77, "a*": 3, "b*": -1, "C*": 3}, "sunlight_absorbed_by_an_opaque_piece_percent": 40, "daylight_through_a_10_nm_film_percent": 25, "width_of_hyperbolic_range_eV": 0.0, "absorption_of_a_small_sphere_in_water_um2_per_um3": {"400 to 700 nm": 15, "700 to 1350 nm": 4.2}, "mean_interband_ε2_from_800_to_2500_nm": 47}, "ground_state": {"method": "r²SCAN", "program": "dft", "energy_above_hull_meV_per_atom": 38, "magnetic_order": "antiferromagnetic"}, "notes_on_the_results": {"notes": ["The free electrons' plasma energy is 3.24 eV (3.7 across c and 2.1 along c). The plasmon is given for light polarised across c, where the crystal conducts best. That polarisation's ε₁ first rises through zero at 1.43 eV, but with an ε₂ of 29 that is too damped to count as a plasmon. The lowest zero that is sharp, or has little loss, is the plasmon at 18.50 eV.", "For light polarised across c, the ε₂ of the transitions between bands is already over 1 at 0.3 eV, the lowest energy that is looked at, so no onset is given. A clear window, in which it stays under 1 just above the plasmon, is looked for only where the plasmon lies under 5 eV.", "At 633 nm, depending on the polarisation, it reflects 58% across c and 55% along c, a contrast of 3 points.", "The absorption of a small sphere of it in water has no strong, clear peak between 0.5 and 5 eV, but rises to 61 μm² per μm³ by 5 eV. The sphere's plasmon needs ε₁ near −3.5 and a small ε₂.", "From 0.3 eV, the lowest energy that is looked at, to 0.95 eV, ε₁ is negative for one polarisation and positive for another, and that is the widest of several such stretches. But to count as hyperbolic it has to be larger in size than ε₂ in both, and no such range is 0.05 eV wide. Within that stretch it comes nearest at 0.44 eV, where ε is −59 + 97i across c and 53 + 81i along c."]}, "run_times": {"this_property": ["r²SCAN single point with independent-particle optics (14 atoms, 512 k-points, 97 empty bands, spin-polarised): 22 min on 16 vCPUs (AMD EPYC)."]}}